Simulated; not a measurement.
{"formula": "Nb3Sb2Te5", "space_group": "I-43m", "property": "point defect", "of": {"defect": "I on Te's site", "site": ["Te", "12d", 0.25, 0.5, 0]}, "method": {"name": "HSE06 supercell at one k-point, with the atoms held where r²SCAN left them after a search in PBEsol, and corrected for its size", "program": "VASP 6.6.1, with our DFT code for the band gap and the permittivities, and pydefect 0.10.1 for the correction", "known_error": "Twenty donors' levels were 0.13 eV from measured ones on average, but the eight deeper than 0.1 eV were 0.3 off and the worst 1.2."}, "notes": ["Only the nearest neighbours are listed, so longer bonds may be left out.", "A shallow level's depth isn't the hybrid's own, since the model takes its mass and permittivity from the study in r²SCAN."], "caution": "Some of these results are doubtful; see the notes after them.", "structure": {"cell": {"a": 9.892}, "sites": [["Nb", "12e", 0.3429, 0, 0], ["Sb", "8c", 0.1659, 0.1659, 0.1659], ["Te", "8c", 0.3368, 0.3368, 0.3368], ["Te", "12d", 0.25, 0.5, 0]], "relaxed_in": "r²SCAN", "starting_structure": "a calculated one from the Materials Project"}, "values": {"host_band_gap_eV": 1.25, "stable_charges": [1, 0], "transition_levels": [{"charges": "+1/0", "above_valence_band_eV": 1.25, "below_conduction_band_eV": 0.0, "kind": "shallow donor"}]}, "ground_state": {"method": "r²SCAN", "program": "our DFT code", "energy_above_hull_meV_per_atom": 6, "magnetic_order": "none"}, "notes_on_the_results": {"notes": ["Charges from +1 to −1 were calculated, in a supercell of 60 atoms whose images lie 9.9 Å apart. There, at one mean-value k-point, away from Γ, VASP relaxed eight defect structures with PBEsol, and then, with r²SCAN, the best at each charge that the defect held. A relaxation stops, often at its first step in the second functional, once it is predicted to gain under 4 meV more in the first or 8 meV in the second, and that gain is counted. One that runs out of steps may have up to 50 meV left. The size correction (after Kumagai and Oba) uses a static permittivity of 24. Of two sites it is on the one that is lowest at a charge of +1, by 0.23 eV in PBEsol. Its other charges were started only there, and on another site its levels may differ.", "VASP then ran HSE06 on two of the defect's structures and on the perfect cell, with the atoms held. Those are the states that were stable in r²SCAN or might become so, and the hybrid hasn't tested any other charge. The valence-band top is the perfect cell's highest level, moved by r²SCAN's step from its k-point to the true top, and the gap of 1.2 eV is HSE06's by our DFT code. These values leave out spin–orbit coupling, which narrows the ground state's gap by 0.08 eV.", "As the Fermi level rises through the gap, the defect's charge goes from +1 to 0. (+1/0) is shallow: no deeper state of its electron was found, and a hydrogen-like model with a calculated band mass of 0.38 free-electron masses binds it by under 0.01 eV. No negative state was found to be stable in the gap.", "Counting from the valence-band top, the study from r²SCAN's energies, in the same gap, has (+1/0) shallow, under 0.01 eV from the conduction-band bottom by a hydrogen-like model.", "At a charge of +1, it has 4 Nb at 2.94 Å and 4 Te at 3.51 Å, where Te had 4 Nb at 2.92 Å and 4 Te at 3.50 Å.", "In HSE06 some of the charge is in a band at a charge of 0, so that state is left out.", "At a charge of −1 the extra electrons spread widely from each of the search's usual starting structures that settled in PBEsol, whose conduction band lies too low. So three distorted starting structures were relaxed again at a k-point where that band lies 0.17 eV higher. None gave a settled structure with those electrons localised in the gap. A DX centre isn't ruled out.", "These further numbers aren't settled. A state at a charge of 0 isn't counted, since some of the charge is in a band. If it is counted, then by HSE06's own states, at +1 and 0, (+1/0) lies 0.01 eV inside the conduction band. The energy of so spread an electron depends on the cell. At its one k-point, the perfect crystal's lowest empty level lies 0.22 eV above the conduction-band bottom, and the electron gains up to 0.09 eV by exchange with itself.", "The remaining notes are on the crystal's structure and ground state.", "Without spin–orbit coupling, a narrow gap in r²SCAN of a compound of Sb, Te, Hg or Tl can be too wide as well as too narrow."]}, "run_times": {"this_property": ["Our DFT code, HSE06 single point with band energies (20 atoms, 32 k-points, bands at 4 k-points): 3.6 min on 16 vCPUs (AMD EPYC).", "Our DFT code, r²SCAN single point with band energies (20 atoms, 4×4×4 k-mesh, bands at 4 k-points): 28 s on 4 vCPUs (AMD EPYC).", "Our DFT code, r²SCAN DFPT Γ-point phonons, permittivity and Born charges with their ground state (20 atoms, 4×4×4 k-mesh, further k-points of its own for the field's response): 3.5 min on 16 vCPUs (AMD EPYC).", "pydefect, finite-size charge corrections, 8 runs: 2 to 3 s each on 4 vCPUs, summing to 20 s.", "Its runs, timed or not, include those on the perfect crystal, and the semilocal search for the defect's structures."]}}